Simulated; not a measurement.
{"formula": "SrCa2Se3", "space_group": "P-3m1", "property": "orbital make-up of the electronic states", "method": {"name": "r²SCAN+rVV10, with Löwdin's projections of the states", "program": "our DFT code", "known_error": "In our tests on 61 crystals, our DFT code and VASP agreed within 0.05 eV on a centre and 1 point on a share nine times in ten, but another choice of orbitals often changes a share by 10 to 60% of itself, and typically moves a centre by 0.1 eV, or by 0.3 for an early metal's d and 0.7 for a metal's p."}, "notes": ["Our DFT code projects the states on free atoms' orbitals, made orthogonal by Löwdin's method, and our own script averages over energy, so counts and shares are approximate.", "A shell's centre is the mean energy of the middle 80% of its filled states, over all its element's atoms, and its marks are the means around their 10% and 90% points. Its count includes its share of the bonds, so a formally empty shell has one too.", "Energies are from the valence-band top, and states are counted down to −17 eV. A shell may have gaps between its marks, so its centre is a mean and needn't be a level. Weight in a distant band can pull a mark far out, and the centre too.", "The shares of the highest filled and the lowest empty state are means over any states that are degenerate with them. Those within 0.3 eV can differ, since a flatter band nearby can outweigh that state.", "The rest of the states lies in shells that aren't named, such as most elements' outer s, or in no orbital, as between the atoms. Most metals' empty p shells aren't projected on, so their neighbours' counts and shares take in part of that weight.", "The empty d shells of Sr and Ca are projected on for the shares, and not for the counts.", "The d shells of Sr and Ca are wide enough to take in part of the neighbours' states, so their weight in the filled states can be too high.", "These states are calculated without spin–orbit coupling, which would split Se 4p.", "The remaining notes are on the crystal's structure and ground state.", "The gap in r²SCAN+rVV10 is typically 20 to 30% too narrow, by our tests."], "values": {"filled_shells": {"Se 4p": {"electrons_per_atom": 5.4, "centre_eV": -1.44, "lower_mark_eV": -2.5, "upper_mark_eV": -0.7}}, "shares_within_0.3_eV_of_the_valence_band_top_percent": {"Se 4p": 94, "Ca 3d": 3, "Sr 4d": 2, "the rest": 1}, "shares_within_0.3_eV_of_the_conduction_band_bottom_percent": {"Ca 3d": 56, "Sr 4d": 37, "Se 4p": 2, "the rest": 5}, "shares_of_the_highest_filled_state_percent": {"Se 4p": 99, "the rest": 1}, "shares_of_the_lowest_empty_state_percent": {"Ca 3d": 57, "Sr 4d": 39, "the rest": 4}}, "structure": {"cell": {"a": 4.255, "c": 10.437}, "sites": [["Sr", "1a", 0, 0, 0], ["Ca", "2d", "1/3", "2/3", 0.3388], ["Se", "1b", 0, 0, 0.5], ["Se", "2d", "1/3", "2/3", 0.8217]], "relaxed_in": "r²SCAN+rVV10", "starting_structure": "a calculated one from the Open Quantum Materials Database"}, "ground_state": {"method": "r²SCAN+rVV10", "program": "our DFT code", "energy_above_hull_meV_per_atom": 9, "magnetic_order": "none"}, "run_times": {"this_property": ["Our DFT code, r²SCAN+rVV10 single point with density of states, 2 runs (6 atoms, 147 k-points, 1,350-point k-mesh for the density of states): 9 to 11 s each on 16 vCPUs (AMD EPYC).", "Of these, the runs added for the analysis of the shells (methods run: r²SCAN+rVV10) used 2.4 vCPU-minutes.", "Of these, the runs added for the analysis of the band edges (methods run: r²SCAN+rVV10) used 2.9 vCPU-minutes.", "A calculation may also rest on runs that weren't added for it."]}}